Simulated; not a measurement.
{"formula": "C14H15FN4O4", "space_group": "P-1", "property": "spin–orbit splittings at the band edges", "method": {"name": "r²SCAN with spin–orbit coupling", "program": "dft", "known_error": "In our tests on 11 semiconductors with no atom heavier than tellurium, r²SCAN's split-off energies were typically 5% under the measured ones (in Carrier and Wei, arXiv:cond-mat/0403409), while its gaps are usually too narrow, and its spin splittings have had only one test against measurement (Sakano et al., arXiv:1205.3005)."}, "notes": ["The bands, and so the gap, were made self-consistent with spin–orbit coupling, with no atom moved.", "The crystal has an inversion, which with time reversal keeps every level twofold, so no band's spins are split.", "Coordinates of k are in the reciprocal axes of the conventional cell.", "The remaining notes are on the crystal's structure and ground state.", "In a crystal of molecules, the gap in r²SCAN+rVV10 was typically 35 to 45% narrower than by G₀W₀ in our tests."], "values": {"r²SCAN_gap_without_the_coupling_eV": 3.24, "r²SCAN_gap_with_the_coupling_eV": 3.24, "valence_top_at": "Γ", "conduction_bottom_at": "near k = (0.5, 0.05, −0.01)", "valence_spin_splitting_meV": 0, "valence_spin_splitting_coefficient_α_eV_Å": 0, "conduction_spin_splitting_meV": 0, "conduction_spin_splitting_coefficient_α_eV_Å": 0}, "structure": {"cell": {"a": 4.981, "b": 9.561, "c": 14.72, "alpha": 76.86, "beta": 88.91, "gamma": 78.09}, "sites": [["C", "2i", 0.0079, 0.1975, 0.4329], ["C", "2i", 0.068, 0.4734, 0.2386], ["C", "2i", 0.082, 0.2539, 0.5138], ["C", "2i", 0.0923, 0.6096, 0.9172], ["C", "2i", 0.1144, 0.0361, 0.328], ["C", "2i", 0.1275, 0.8907, 0.7212], ["C", "2i", 0.1696, 0.3148, 0.1261], ["C", "2i", 0.1849, 0.0825, 0.4053], ["C", "2i", 0.2261, 0.2024, 0.7834], ["C", "2i", 0.2331, 0.7375, 0.6201], ["C", "2i", 0.2506, 0.4979, 0.887], ["C", "2i", 0.304, 0.1209, 0.8843], ["C", "2i", 0.3564, 0.3349, 0.7747], ["C", "2i", 0.4101, 0.8522, 0.1049], ["H", "2i", 0.0065, 0.2326, 0.7682], ["H", "2i", 0.0931, 0.6292, 0.3923], ["H", "2i", 0.1895, 0.9187, 0.7839], ["H", "2i", 0.1653, 0.1688, 0.9327], ["H", "2i", 0.2459, 0.9453, 0.306], ["H", "2i", 0.252, 0.9372, 0.1244], ["H", "2i", 0.3244, 0.1403, 0.7336], ["H", "2i", 0.3059, 0.0039, 0.8973], ["H", "2i", 0.3244, 0.6863, 0.4565], ["H", "2i", 0.375, 0.0291, 0.444], ["H", "2i", 0.3788, 0.6464, 0.6033], ["H", "2i", 0.3633, 0.8403, 0.0355], ["H", "2i", 0.4122, 0.3099, 0.2414], ["H", "2i", 0.4031, 0.3848, 0.7034], ["H", "2i", 0.4451, 0.4379, 0.9202], ["O", "2i", 0.1338, 0.5027, 0.3111], ["O", "2i", 0.3253, 0.2389, 0.5377], ["O", "2i", 0.3291, 0.2153, 0.101], ["O", "2i", 0.4028, 0.7132, 0.1707], ["N", "2i", 0.1293, 0.6782, 0.444], ["N", "2i", 0.1721, 0.4549, 0.8112], ["N", "2i", 0.2288, 0.366, 0.2026], ["N", "2i", 0.2971, 0.7793, 0.6958], ["F", "2i", 0.1722, 0.6518, 0.9918]], "relaxed_in": "r²SCAN+rVV10", "starting_structure": "a measured one from the Crystallography Open Database"}, "ground_state": {"method": "r²SCAN+rVV10", "program": "dft", "energy_above_hull_meV_per_atom": 231, "magnetic_order": "none"}, "notes_on_the_results": {"notes": ["Without the coupling, neither edge is a threefold level that lies clear of the other bands, so no split-off energy is given.", "The remaining notes are on the crystal's structure and ground state.", "Its volume ends 7% smaller than in the measured structure from which it began. The calculation leaves out thermal and zero-point expansion."]}, "run_times": {"this_property": ["r²SCAN single point, 2 runs (76 atoms): 9 s (20 k-points) and 15 s (72 k-points) on 16 vCPUs (AMD EPYC).", "r²SCAN single point with band energies, 2 runs (76 atoms, 20 k-points): 9 s (bands at 21 k-points) and 15 s (bands at 52 k-points) on 16 vCPUs (AMD EPYC).", "r²SCAN+SOC single point with band energies (76 atoms, 20 k-points, with a search for the band edges over many further k-points): 30 s on 16 vCPUs (AMD EPYC).", "Together these used 21 vCPU-minutes."]}}